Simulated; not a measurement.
{"formula": "SbTeI", "space_group": "C2/m", "property": "Seebeck coefficient against doping and temperature", "of": {"carriers": "electrons"}, "method": {"name": "Boltzmann equation at a constant relaxation time, on r²SCAN's bands with spin–orbit coupling and without rVV10", "program": "The DFT code and BoltzTraP2 26.3.1", "known_error": "In our tests on 18 doped crystals with gaps under 1 eV in r²SCAN, it missed 76 measured coefficients by 24 μV/K in the median, and nine in ten by under 100."}, "notes": ["BoltzTraP2 interpolated the bands from 271 k-points that symmetry leaves distinct, and misses further points near the edges by about 2 meV.", "Each mass is that of one parabolic band with as many electrons and the same conductivity or Seebeck coefficient. Those are of the electrons alone, and count the undoped crystal's own among them.", "The values without an axis are for grains of all orientations side by side. In so low a symmetry the axes are the conductivity's principal ones, which are found anew at each doping and temperature.", "While one sign of carrier conducts, the coefficient depends on how the relaxation time changes with energy, and not on its length. The second set of values has scattering in proportion to the density of states, which in doped crystals missed measurements by more, nearly always falling short, and sometimes had the wrong sign.", "The highest power factor is sought among the dopings of 10¹⁷ to 10²¹ per cm³ that give the coefficient the carriers' own sign, and leave the Fermi level within 0.5 eV of the gap.", "Doping only moves the Fermi level in the static crystal's bands, which is crude at 10²¹ per cm³. Phonon drag and polarons are left out, and whether the crystal can be so doped or so heated isn't calculated.", "The remaining notes are on the crystal's structure and ground state.", "With spin–orbit coupling a gap in r²SCAN+rVV10 is usually too narrow, so it needn't be nearer the real one than the gap without."], "caution": "Some of these results are doubtful; see the notes after them.", "values": {"net_doping_per_cm3": [1e+18, 1e+19, 1e+20, 1e+21], "seebeck_coefficient_microvolt_per_K": {"300 K": [-406, -212, -69, -25], "600 K": [-495, -300, -130, -45], "900 K": [-419, -360, -182, -65]}, "seebeck_coefficient_with_scattering_by_density_of_states_microvolt_per_K": {"300 K": [-368, -177, -25, 27], "600 K": [-440, -244, -65, 31], "900 K": [-442, -291, -104, 21]}, "seebeck_coefficient_by_axis_microvolt_per_K": {"best conducting": {"300 K": [-405, -212, -68, -28], "600 K": [-494, -299, -130, -48], "900 K": [-456, -361, -183, -66]}, "second": {"300 K": [-404, -210, -65, -15], "600 K": [-489, -294, -123, -35], "900 K": [-440, -352, -172, -57]}, "third": {"300 K": [-421, -230, -85, -33], "600 K": [-520, -326, -151, -57], "900 K": [-197, -379, -204, -78]}}, "conductivity_over_relaxation_time_1e18_per_ohm_m_s": {"300 K": [0.09, 0.88, 7.5, 32], "600 K": [0.078, 0.77, 6.7, 30], "900 K": [0.099, 0.64, 5.6, 28]}, "conductivity_over_relaxation_time_by_axis_1e18_per_ohm_m_s": {"best conducting": {"300 K": [0.15, 1.5, 12, 56], "600 K": [0.13, 1.3, 11, 52], "900 K": [0.16, 1.1, 9.3, 48]}, "second": {"300 K": [0.099, 0.96, 7.8, 28], "600 K": [0.083, 0.82, 6.8, 26], "900 K": [0.099, 0.65, 5.6, 24]}, "third": {"300 K": [0.02, 0.2, 2.2, 13], "600 K": [0.021, 0.21, 2.1, 12], "900 K": [0.037, 0.19, 1.8, 11]}}, "undoped_seebeck_coefficient_microvolt_per_K": {"600 K": -421, "900 K": -271}, "undoped_seebeck_coefficient_with_scattering_by_density_of_states_microvolt_per_K": {"600 K": -676, "900 K": -456}, "undoped_seebeck_coefficient_by_axis_microvolt_per_K": {"best conducting": {"600 K": -566, "900 K": -363}, "second": {"600 K": -444, "900 K": -316}, "third": {"600 K": 122, "900 K": 99}}, "undoped_conductivity_over_relaxation_time_1e18_per_ohm_m_s": {"600 K": 0.0027, "900 K": 0.065}, "undoped_conductivity_over_relaxation_time_by_axis_1e18_per_ohm_m_s": {"best conducting": {"600 K": 0.0041, "900 K": 0.099}, "second": {"600 K": 0.0028, "900 K": 0.063}, "third": {"600 K": 0.0012, "900 K": 0.032}}, "undoped_carriers_of_each_sign_per_cm3": {"600 K": 2.7e+16, "900 K": 7.7e+17}, "fermi_level_above_the_conduction_band_bottom_eV": {"300 K": [-0.06, 0.01, 0.14, 0.4], "600 K": [-0.18, -0.05, 0.11, 0.39], "900 K": [-0.3, -0.14, 0.07, 0.37]}, "conductivity_mass_in_electron_masses": {"300 K": [0.31, 0.32, 0.38, 0.88], "600 K": [0.36, 0.36, 0.42, 0.93], "900 K": [0.44, 0.45, 0.51, 1.0]}, "seebeck_mass_in_electron_masses": {"300 K": [0.51, 0.49, 0.51, 0.83], "600 K": [0.51, 0.51, 0.54, 0.76], "900 K": [0.55, 0.56, 0.59, 0.74]}, "highest_power_factor_over_relaxation_time_1e10_W_per_m_K2_s": {"300 K": 4.3, "600 K": 11, "900 K": 19}, "doping_at_that_power_factor_per_cm3": {"300 K": 2e+19, "600 K": 9e+19, "900 K": 2e+20}, "seebeck_coefficient_at_that_power_factor_microvolt_per_K": {"300 K": -150, "600 K": -139, "900 K": -150}, "gap_of_these_bands_eV": 0.81}, "structure": {"cell": {"a": 13.865, "b": 4.251, "c": 9.355, "beta": 129.02}, "sites": [["Sb", "4i", 0.1322, 0, 0.2554], ["Te", "4i", 0.1761, 0, 0.5955], ["I", "4i", 0.4193, 0, 0.1359]], "relaxed_in": "r²SCAN+rVV10", "starting_structure": "a measured one from the Crystallography Open Database"}, "ground_state": {"method": "r²SCAN+rVV10", "program": "dft", "energy_above_hull_meV_per_atom": 0, "magnetic_order": "none"}, "notes_on_the_results": {"notes": ["The undoped crystal's own electrons and holes change the coefficient by 10 μV/K or more up to 10¹⁸ per cm³ at 900 K, and the second set's often at heavier doping and lower temperature too. Those values hang on the gap, and on giving electrons and holes the same relaxation time. r²SCAN usually makes a gap too narrow. HSE06 gives these bands a gap of 1.04 eV.", "The bands have a gap of 0.81 eV, against a gap of 0.94 eV without spin–orbit coupling.", "Within 0.3 eV of their bottom, the conduction bands have minima at the zone-boundary point k = (0, 0, 0.5) (one valley) and at the zone-boundary point k = (1, 0, −0.5) (one valley, 0.11 eV higher). Here k is in the reciprocal axes of the conventional cell. Valleys with a barrier of under 15 meV between them count as one.", "The undoped values hang on the gap, and the coefficient above all on the assumption that electrons and holes have the same relaxation time. At 600 K they hold only for a perfect crystal, since a real one's defects can outnumber so few carriers. At 300 K the gap is too wide for the sums to give them.", "The remaining notes are on the crystal's structure and ground state.", "At its size, the gap in r²SCAN+rVV10 is typically 20 to 40% too narrow, by our tests, and can be under half the real one."]}, "run_times": {"this_property": ["r²SCAN single point, 2 runs (6 atoms): 8 s (48 k-points) and 13 s (200 k-points) on 4 vCPUs (AMD EPYC).", "r²SCAN single point with band energies, 4 runs (6 atoms, 48 k-points): from 8 s (bands at 11 k-points) to 30 s (bands at 35 k-points) on 4 vCPUs, summing to 64 s.", "r²SCAN+SOC single point with band energies, 3 runs (6 atoms, 48 k-points): from 13 s (bands at 58 k-points) to 36 s (bands at 190 k-points) on 16 vCPUs (AMD EPYC), summing to 62 s.", "BoltzTraP2, band interpolation and Boltzmann transport (6 atoms, 8 bands, 271 irreducible k-points): 4 s on 4 vCPUs (AMD EPYC).", "BoltzTraP2, band interpolation and search for valleys (6 atoms, 8 bands, 271 irreducible k-points): 3 s on 4 vCPUs (AMD EPYC).", "Together these used 23 vCPU-minutes."]}}